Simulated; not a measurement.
{"formula": "Sc6AgAu5", "space_group": "Cmmm", "property": "relaxed structure and formation energy", "method": {"name": "r²SCAN", "program": "our DFT code", "known_error": "On alloys and other crystals with few anions or none in our tests, it missed measured formation enthalpies by 0.05 eV per atom and volumes by 1.5% on average. Its competing phases and elements may have used any of our builds. Put on one zero, their energies agreed within 0.13 meV per atom in nine of ten, but about one magnetic run in fifty ended in another state."}, "notes": ["A learned potential took the relaxation's first steps, and DFT finished it. No distortion of lower symmetry was looked for, except any that an order of spins or orbitals brings, so the crystal may be unstable against one.", "The values with spin–orbit coupling rest on a further run, with no atom moved. All the others leave it out. In our tests on six compounds, our DFT code and VASP differed by 0.01 eV per atom on average in the coupling's effect on the formation energy.", "The hull is built from a list of measured and predicted phases of these elements, in the same method. Most of those were relaxed by a learned potential and then loosely by DFT, which in a few left the potential's cell as it was.", "In our tests the cohesive energies of 22 transition metals missed by 0.4 eV per atom on average, and a compound carries its elements' errors in proportion.", "The states at the Fermi level are averaged over about 0.1 eV.", "A label such as Sc1 counts that element's sites, in the structure's order.", "The formation energy is relative to hcp Sc (ferromagnetic in r²SCAN, unlike the real metal; the moments lower that metal by about 40 meV per Sc atom), fcc Ag and fcc Au.", "Our list of phases has no other structure of this formula, so none was compared."], "structure": {"cell": {"a": 4.77, "b": 14.442, "c": 6.783}, "sites": [["Sc", "4k", 0, 0, 0.2577], ["Sc", "8n", 0, 0.3316, 0.248], ["Ag", "2b", 0.5, 0, 0], ["Au", "2c", 0.5, 0, 0.5], ["Au", "4i", 0, 0.1531, 0], ["Au", "4j", 0, 0.1717, 0.5]], "relaxed_in": "r²SCAN", "before_relaxation": {"source": "a calculated one from the Alexandria database", "space_group": "Cmmm", "cell": {"a": 4.818, "b": 14.516, "c": 6.791}, "sites": [["Sc", "4k", 0, 0, 0.2554], ["Sc", "8n", 0, 0.3317, 0.2489], ["Ag", "2b", 0.5, 0, 0], ["Au", "2c", 0.5, 0, 0.5], ["Au", "4i", 0, 0.1575, 0], ["Au", "4j", 0, 0.1694, 0.5]]}}, "values": {"formation_energy_eV_per_atom": -0.768, "energy_above_hull_meV_per_atom": 3, "cohesive_energy_eV_per_atom": 4.45, "band_gap_eV": 0.0, "states_at_fermi_level_per_eV_per_atom": 0.62, "unenhanced_sommerfeld_coefficient_mJ_per_K2_per_mol_of_atoms": 1.46, "density_g_per_cm3": 9.68, "volume_Å3_per_atom": 19.47, "magnetic_order": "none", "formation_energy_with_spin_orbit_eV_per_atom": -0.799, "band_gap_with_spin_orbit_eV": 0.0, "states_at_fermi_level_with_spin_orbit_per_eV_per_atom": 0.67, "dimensions_of_bonding": 3, "is_polar": false, "nearest_neighbours_Å": {"Sc–Au": 2.82, "Sc–Ag": 2.96}, "neighbours": {"Sc1": "6 Au (2 at 2.82, 2 at 2.90 and 2 at 2.98 Å), 2 Ag at 2.96 Å and 6 Sc (1 at 3.29, 4 at 3.41 and 1 at 3.50 Å)", "Sc2": "7 Au at 2.87 to 3.08 Å, 1 Ag at 2.96 Å and 6 Sc at 3.35 to 3.42 Å", "Ag": "8 Sc at 2.96 Å and 6 Au (4 at 3.25 and 2 at 3.39 Å)", "Au1": "8 Sc (4 at 2.90 and 4 at 2.97 Å), 2 Ag at 3.39 Å and 4 Au at 3.44 Å", "Au2": "8 Sc (2 at 2.82, 4 at 2.93 and 2 at 3.08 Å), 2 Ag at 3.25 Å and 2 Au at 3.40 Å", "Au3": "8 Sc (2 at 2.87, 4 at 2.93 and 2 at 2.98 Å) and 6 Au (2 at 3.29, 2 at 3.40 and 2 at 3.44 Å)"}, "lowest_mixture_of_other_formulas": [{"formula": "ScAu", "space_group": "Cmcm", "share_of_atoms": 0.75, "formation_energy_eV_per_atom": -0.86, "structure_is_by_analogy": true}, {"formula": "ScAg2", "space_group": "I4/mmm", "share_of_atoms": 0.125, "formation_energy_eV_per_atom": -0.292, "structure_is_from": "the Materials Project"}, {"formula": "Sc2Au", "space_group": "Pnma", "share_of_atoms": 0.125, "formation_energy_eV_per_atom": -0.715, "structure_is_from": "the Materials Project"}], "energy_above_that_mixture_meV_per_atom": 3}, "notes_on_the_results": {"notes": ["The ScAu in the mixture lies 5 meV per atom below a measured form, which is in space group Pm-3m (COD 1510291).", "No lower state came from starting with parallel or opposed spins."]}, "run_times": {"relaxation_and_ground_state": ["The learned potential PET-MAD, first guess at the structure, which DFT may not use (12 atoms): 10 s on 4 vCPUs (Intel Xeon).", "Our DFT code, r²SCAN single point, 8 runs (12 atoms): from 12 s (144 k-points, light settings) to 42 s (144 k-points, spin-polarised, light settings) on 4 vCPUs (AMD EPYC), summing to 3.5 min.", "Our DFT code, r²SCAN single point, 4 runs: from 11 s (12 atoms, 384 k-points) to 21 s (24 atoms, 72 k-points, spin-polarised, light settings) on 16 vCPUs (AMD EPYC), summing to 56 s.", "Our DFT code, r²SCAN relaxation, 2 runs (12 atoms): 15 s (160 k-points, 6 steps) and 16 s (384 k-points, 4 steps) on 16 vCPUs (AMD EPYC).", "Our DFT code, r²SCAN single point with band energies (12 atoms, 192 k-points, bands at 190 k-points): 15 s on 16 vCPUs (AMD EPYC).", "Our DFT code, r²SCAN single point with density of states (12 atoms, 72 k-points, 576-point k-mesh for the density of states): 13 s on 16 vCPUs (AMD EPYC).", "Our DFT code, r²SCAN+SOC single point with density of states (12 atoms, 72 k-points, 576-point k-mesh for the density of states): 38 s on 16 vCPUs (AMD EPYC).", "Together these used 56 vCPU-minutes."]}}